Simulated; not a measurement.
{"formula": "OsAs2", "space_group": "Pnnm", "property": "the band gap as a Kohn–Sham gap plus an explicit derivative discontinuity", "method": {"name": "the GLLB-SC potential, starting from the crystal as relaxed in r²SCAN", "program": "GPAW 26.7.0", "run_in": "GLLB-SC", "in_general": "Kuisma and colleagues' potential (2010) models exact exchange, and jumps when an electron is added. It runs self-consistently on the ground state's structure, in any antiferromagnetic order, without spin–orbit coupling. Against measured gaps (Tran and Blaha's list, 2017), at measured cells, ours err by 0.35 eV without bias for 29 common s–p semiconductors. They average 0.8 eV too high for 19 wide-gap insulators, and 0.9 too low for four copper(I) compounds. GPAW gives the levels and the discontinuity, and our own scripts find the band edges. Any check in JDFTx uses pseudopotentials from an atomic solver of our own, since it can't read GPAW's files."}, "values": {"band_gap_in_GLLB-SC_in_eV": 1.18, "excess_of_the_least_direct_gap_over_the_band_gap_in_GLLB-SC_in_eV": 0.28}, "structure": {"cell": {"a": 5.42, "b": 6.208, "c": 3.041}, "sites": [["Os", "2a", 0, 0, 0], ["As", "4g", 0.171, 0.3664, 0]], "relaxed_in": "r²SCAN", "starting_structure": "a measured one from the Crystallography Open Database"}, "notes_on_the_results": {"notes": ["Band gap in GLLB-SC, by GPAW, on the structure that r²SCAN gave: 1.18 eV, indirect, from a point near k = (0.02, 0.42, 0.19) to a point near k = (0, 0, 0.22). The least direct gap is 1.46 eV, at a point near k = (0, 0.26, 0.23). Here k is in the reciprocal axes of the conventional cell.", "The Kohn–Sham levels lie 0.85 eV apart, and the derivative discontinuity raises the empty ones by 0.34 eV.", "Band gap in r²SCAN itself, by our DFT code in the ground state: 0.80 eV, indirect, from a point near k = (0, 0.37, 0.19) to a point near k = (0, 0, 0.21)."]}, "run_times": {"this_calculation": ["GPAW, GLLB-SC ground state and band-edge search (6 atoms, 168 k-points): 61 s on 16 vCPUs (AMD EPYC)."]}}